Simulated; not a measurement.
{"formula": "Ti3ZnN", "space_group": "Pm-3m", "property": "dilute substitutional solute", "of": {"solute": "Al"}, "method": {"name": "r²SCAN supercell, relaxed in a fixed cell and corrected for its strain", "program": "dft", "known_error": "In pure non-magnetic metals, plain r²SCAN missed 22 measured heats of solution by 0.13 eV on average and up to 0.5, 32 changes of volume by 0.6 Å³ and up to 3.8, with transition metals' the worst, and 18 bindings with a vacancy by 0.07 eV and up to 0.2, and all three heats at saturation were 0.3 to 0.7 eV too high; no compound was checked."}, "notes": ["One atom of Al took the place of one of Zn or Ti or N in a supercell of 60 atoms that repeats every 10.0 Å, and the atoms were relaxed in the fixed cell. Each of three unlike sites was calculated.", "Only the kinds of vacancy beside the solute were calculated, and the host's commonest may be another."], "values": {"replaces": "Zn", "heat_of_solution_from_its_element_eV": -0.89, "chemical_potential_of_the_replaced_atom_for_that_heat_from_its_element_eV": -0.54, "heat_of_solution_at_saturation_eV": 0.17, "change_of_volume_Å3_per_solute_atom": 1.2, "strongest_binding_with_a_neighbouring_vacancy_that_is_not_rare_at_that_chemical_potential_eV": 0.06, "that_vacancy_is_of": "Ti"}, "structure": {"cell": {"a": 4.086}, "sites": [["Ti", "3c", 0, 0.5, 0.5], ["Zn", "1a", 0, 0, 0], ["N", "1b", 0.5, 0.5, 0.5]], "relaxed_in": "r²SCAN", "starting_structure": "a calculated one from the Alexandria database"}, "ground_state": {"method": "r²SCAN", "program": "dft", "energy_above_hull_meV_per_atom": 23, "magnetic_order": "none"}, "notes_on_the_results": {"notes": ["Its heat of solution on Zn is −0.89 eV, counted from fcc Al (space group Fm-3m), so dissolving it gives off heat. That is for the growth of the host that favours the solute most, with a chemical potential, counted from the element at 0 K, of −0.54 eV for Zn, in equilibrium with elemental Ti and solid Ti₂N from the Materials Project. The heat would be 0.93 eV on Ti and 3.01 eV on N, in the growth that favours each. So those differences needn't be site preferences. The Al prefers the site of Zn to that of Ti by 1.99 eV where the host is grown poorest in Zn, the site of Zn to that of Ti by 1.66 eV where it is poorest in Ti, and the site of Zn to that of Ti by 1.98 eV where it is poorest in N. At saturation the heat on Zn is 0.17 eV, with chemical potentials, counted from the elements at 0 K, of −0.90 eV for Al and −0.37 eV for Zn, in equilibrium with solid Ti₃AlN (structure by analogy). That heat depends on how stable solid Ti₃AlN really is, for which only a predicted structure was used. The higher the heat at saturation, the less dissolves.", "With the Al on Zn, relaxing moves the nearest atoms: 12 Ti by under 0.01 Å. The Al stays on the site, and as nearest neighbours has 12 Ti at 2.89 Å. By the cell's stress and the host's bulk modulus, each atom of Al would swell the crystal by 1.2 Å³, or 9% of a mean atom's volume. This state has no moments, and no run started with one on the solute.", "On Ti the Al would change the volume by −2.5 Å³, and has 2 N at 1.94 Å. On N it would change the volume by +12.6 Å³, ends 2.98 Å off the site, and has 1 Zn at 2.21 Å and 4 Ti at 2.53 Å.", "Its binding energy with a vacancy of Ti at 2.89 Å is 0.06 eV, so they attract. There the Al, which is on Zn, moves 0.08 Å away from the empty site. With other neighbours it is 0.08 eV for Zn at 4.09 Å. Each is counted from the solute and the vacancy in cells of their own, with every cell corrected for its strain. A lone vacancy takes 1.97 eV on Ti and 2.82 eV on Zn, in the growth for which the heat of solution is given. A kind that takes over 0.3 eV more than the cheapest is rare, and its binding doesn't count.", "No site between the atoms was calculated. Each cell was relaxed again after the Al, or a lone vacancy's neighbour, had been pushed 0.3 Å off its place, so that no symmetry could hold it. That lowered the cell's energy by 2.81 eV for the lone Al on N, and the results above are for that form. A lower form may still have been missed. Zero-point motion and the entropy of vibrations are left out.", "The remaining notes are on the crystal's structure and ground state.", "The crystal lies 23 meV per atom above another structure of this formula, one from the Materials Project in space group Cmcm."]}, "run_times": {"this_property": ["Choice of a supercell: 3 s on 16 vCPUs (AMD EPYC).", "r²SCAN single point, 3 runs (5 atoms, 2,304 k-points): 27 to 29 s each on 4 vCPUs (Intel Xeon), summing to 83 s.", "r²SCAN single point, 16 runs: from 89 s (60 atoms, 3×3×3 k-mesh, spin-polarised) to 22 min (60 atoms, 192 k-points, spin-polarised) on 16 vCPUs, summing to 90 min.", "r²SCAN relaxation in a fixed cell, 23 runs (3×3×3 k-mesh): from 29 s (60 atoms, 4 steps) to 20 min (60 atoms, spin-polarised, 14 steps) on 16 vCPUs (Intel Xeon), summing to 64 min.", "Together these used 41 vCPU-hours.", "Its runs, timed or not, include those on the perfect crystal, but not any shared ones behind its elements' energies and its competing phases."]}}